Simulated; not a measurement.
{"formula": "MoSeBr", "space_group": "F-43m", "property": "relaxed structure and formation energy", "method": {"name": "r²SCAN", "program": "dft", "known_error": "On oxides and halides in our tests, it missed measured formation enthalpies by 0.07 eV per atom and volumes by 1% on average. Its competing phases and elements may have used any of our builds. Put on one zero, their energies agreed within 0.13 meV per atom in nine of ten, but about one magnetic run in fifty ended in another state."}, "notes": ["A learned potential took the relaxation's first steps, and DFT finished it. No distortion of lower symmetry was looked for, except any that an order of spins or orbitals brings, so the crystal may be unstable against one.", "The hull is built from a list of measured and predicted phases of these elements, in the same method. Most of those were relaxed by a learned potential and then loosely by DFT, which in a few left the potential's cell as it was.", "In our tests the cohesive energies of 22 transition metals missed by 0.4 eV per atom on average, and a compound carries its elements' errors in proportion.", "The formation energy is relative to bcc Mo, trigonal Se and solid Br₂.", "Our list of phases has no other structure of this formula, so none was compared."], "values": {"formation_energy_eV_per_atom": -0.754, "energy_above_hull_meV_per_atom": 30, "cohesive_energy_eV_per_atom": 3.92, "band_gap_eV": 1.02, "gap_is_direct": true, "least_direct_gap_eV": 1.02, "density_g_per_cm3": 6.31, "volume_Å3_per_atom": 22.36, "magnetic_order": "none", "dimensions_of_bonding": 3, "is_polar": false, "nearest_neighbours_Å": {"Mo–Se": 2.45, "Mo–Br": 2.82}, "neighbours": {"Mo": "3 Se at 2.45 Å, 3 Br at 2.82 Å and 3 Mo at 2.84 Å [MoSe₃Br₃ octahedron, angles 76 to 106°]", "Se": "3 Mo at 2.45 Å", "Br": "3 Mo at 2.82 Å"}, "lowest_mixture_of_other_formulas": [{"formula": "MoBr2", "space_group": "Cmce", "share_of_atoms": 0.5, "formation_energy_eV_per_atom": -0.819, "structure_is_from": "the Materials Project"}, {"formula": "MoSe2", "space_group": "R3m", "share_of_atoms": 0.5, "formation_energy_eV_per_atom": -0.749, "structure_is_from": "the Materials Project"}], "energy_above_that_mixture_meV_per_atom": 30}, "structure": {"cell": {"a": 10.239}, "sites": [["Mo", "16e", 0.0979, 0.0979, 0.0979], ["Se", "16e", 0.8642, 0.8642, 0.8642], ["Br", "16e", 0.3695, 0.3695, 0.3695]], "relaxed_in": "r²SCAN", "before_relaxation": {"source": "a calculated one from the Alexandria database", "space_group": "F-43m", "cell": {"a": 10.272}, "sites": [["Mo", "16e", 0.0987, 0.0987, 0.0987], ["Se", "16e", 0.8638, 0.8638, 0.8638], ["Br", "16e", 0.3691, 0.3691, 0.3691]]}}, "notes_on_the_results": {"notes": ["Through its 3 Se and 3 Br, Mo shares edges with 6 Mo.", "The relaxed crystal is itself among the listed phases, one built by analogy with a form of MoSBr.", "No lower state came from starting with parallel or opposed spins.", "The band gap is direct, at X.", "At its size, the gap in r²SCAN is typically 20 to 40% too narrow, by our tests, and can be under half the real one."]}, "run_times": {"relaxation_and_ground_state": ["The learned potential PET-MAD, first guess at the structure, which DFT may not use (12 atoms): 10 s on 4 vCPUs (AMD EPYC).", "r²SCAN single point, 4 runs (12 atoms): from 7 s (3×3×3 k-mesh, light settings) to 20 s (4×4×4 k-mesh, spin-polarised) on 4 vCPUs (Intel Xeon), summing to 55 s.", "r²SCAN relaxation (12 atoms, 4×4×4 k-mesh, 4 steps): 16 s on 4 vCPUs (Intel Xeon).", "r²SCAN single point with band energies, 2 runs (12 atoms, 4×4×4 k-mesh): 7 s (bands at 3 k-points) and 15 s (bands at 22 k-points) on 4 vCPUs (Intel Xeon).", "Together these used 6.9 vCPU-minutes."]}}